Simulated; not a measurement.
{"formula": "Sr4V3O10", "space_group": "Immm", "property": "core-level shift in X-ray photoemission", "of": {"line": "O 1s", "reference": "IrO₂, in space group 136"}, "method": {"name": "r²SCAN without a U or spin–orbit coupling, with a core electron lifted to the Fermi level on one atom in a supercell of 102 atoms, and the valence electrons relaxed (ΔSCF). Our own script subtracts the reference crystal's result", "program": "VASP 6.6.1", "known_error": "Our only tests on magnets were ten lines of Fe, Co, Ni, NiO, Co₃Sn₂S₂, CuBi₂O₄ and VN (to which r²SCAN gives moments), of which divalent Cu's lay 1.5 eV below the measured one, and the others from 0.7 below to 0.4 above, while in ionic oxides without moments most lines were about 1 eV too high."}, "notes": ["A positive shift is a higher binding energy than the reference's. The initial-state part is from the level's depth in the ground state, and the screening part is positive where the hole is screened less well than in the reference. Satellites, vibrations and surfaces are left out.", "The level's depth is from the crystal's own cell, and the screening part from two runs of the supercell with the same settings, with the hole and without. There the hole's atom is a species of its own, and the others may have softer PAW files.", "The reference was calculated at its measured structure.", "The remaining notes are on the crystal's structure and ground state.", "r²SCAN+U can choose the wrong magnetic order, or give one to a crystal that really has none.", "A U can give moments to a compound with one d electron that really has none, as it does the metal SrVO₃, and VO₂, whose ions really pair.", "With a U, an order of the d orbitals can distort a crystal far more than it really does."], "caution": "Some of these results are doubtful; see the notes after them.", "structure": {"cell": {"a": 3.845, "b": 3.898, "c": 27.657}, "sites": [["Sr", "4i", 0, 0, 0.2988], ["Sr", "4i", 0, 0, 0.4307], ["V", "2a", 0, 0, 0], ["V", "4i", 0, 0, 0.1389], ["O", "2b", 0, 0.5, 0.5], ["O", "2d", 0.5, 0, 0.5], ["O", "4i", 0, 0, 0.0718], ["O", "4i", 0, 0, 0.2078], ["O", "4j", 0.5, 0, 0.1389], ["O", "4j", 0.5, 0, 0.3609]], "relaxed_in": "r²SCAN+U (U = 1 eV on V)", "starting_structure": "a calculated one from the Materials Project"}, "values": {"binding_energy_shift_eV": null, "counted_from": "the Fermi level", "reference_counted_from": "the Fermi level"}, "ground_state": {"method": "r²SCAN+U", "program": "our DFT code", "energy_above_hull_meV_per_atom": 10, "magnetic_order": "antiferromagnetic", "kind_of_order_is_decided_in_this_method": false}, "notes_on_the_results": {"notes": ["A magnetic oxide or halide that has no gap here may be a false metal, whose orbitals can rearrange throughout the supercell once the hole lowers the symmetry, and so make the hole too cheap. In a cell of 34 atoms a hole's cost differs by 0.84 eV, for that reason or another, so these numbers aren't counted as this crystal's values.", "These are the figures that aren't counted. In eV, with the part from the screening of the hole in brackets, the sites' energies are O1 529.31 (+0.35), O2 529.00 (+0.43), O3 529.24 (+0.25), O4 528.98 (+0.43), O5 529.25 (+0.38) and O6 529.82 (+1.13). Their mean over the atoms is 529.29 eV, which is 0.71 lower than in IrO₂: −1.23 from the level's depth in the ground state, and +0.52 from the screening of the hole.", "The spins were started in the crystal's antiferromagnetic order, but without its U. The reference, IrO₂, is calculated with no moments allowed, so any shift includes what the moments themselves do. With the hole, the moments of other atoms changed markedly, which they may have no time to do in photoemission, so the energy may be too low.", "The remaining notes are on the crystal's structure and ground state.", "The crystal's structure is within 0.1 Å of space group I4/mmm.", "The crystal's relaxation began in space group I4/mmm with 17 atoms in the primitive cell, and didn't keep that symmetry.", "The magnetic order is undecided, since the states that were compared may fill their orbitals differently.", "The crystal comes out as a metal with its U, which suits insulators: a U favours moments, and an order of charges or orbitals that would open a gap can be missed."]}, "run_times": {"this_property": ["VASP, r²SCAN ground state with its core levels, 2 runs: 61 s (6 atoms, 1,408 k-points) and 79 min (34 atoms, 225 k-points, spin-polarised) on 16 vCPUs (AMD EPYC).", "VASP, r²SCAN ΔSCF core-level binding energy from a ground state and a core-hole run, 13 runs: from 13 min (34 atoms, 60 k-points, spin-polarised) to 1.9 h (102 atoms, 20 k-points, spin-polarised) on 16 vCPUs, summing to 12 h.", "Together these used 220 vCPU-hours.", "Its runs, timed or not, include those on its reference."]}}